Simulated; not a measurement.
{"material": "NbGe₂ on InAlAs₂(110)", "family": "semiconductors under one contact", "design": {"semiconductor": "InAlAs2", "face": "(110)", "contact": "NbGe2"}, "name": "NbGe₂ on InAlAs₂(110)", "semiconductor": "InAlAs2", "semiconductor_face": "(110)", "contact": "NbGe2", "contact_structure": "CrSi₂ type", "contact_space_group": "P6_222", "spin": "none, so any magnetic order is left out", "terminating_element": null, "segregated_element": null, "method": "Periodic cells of alternating semiconductor and contact, each with two interfaces and its own orientation of the contact, which takes the strain. The learned potential PET-MAD chose each cell's endings and arrangement. Our DFT code then relaxed all but the semiconductor's middle in r²SCAN (PAW, 480 eV). A barrier joins r²SCAN's Fermi level to the bulk's HSE06 band edges through the electrostatic potential in that middle, with spin–orbit coupling in the valence edge. It and the interface energy are means of the cell's two interfaces. The interface energy is against the bulk semiconductor and the strained contact, whose strain energy is the learned potential's, at the chemical potentials given, which are in the middle of any range that is left free, and against the pure element for any added atoms. That with no reservoir has each cell at the potentials that favour it least, of those that the two crystals allow. A relaxation has settled once its forces are under 0.12 eV/Å and the next step promises under 0.03 eV, or once they are under 0.35 eV/Å and two steps have gained under 0.03 eV.", "check_against_measurements": {"summary": "The calculated electron barriers were compared with 84 published values, for cleanly laid metals and a few silicides on 16 semiconductors, and their difference between two semiconductors under one contact was 0.42 eV off (root mean square), or 0.38 eV without two partly finished cases. Diamond, SiC, GaN and ZnO were then set aside, as their barriers had been 0.6 to 1.2 eV off in separate checks of changing the contact, and on the other eleven it was 0.30 eV off, against 0.58 eV for predicting none, with barriers that were 0.16 eV too low on average, and nearly 0.4 eV on ZnS, ZnTe and CdTe. The difference between two contacts on one III–V crystal was worse than predicting none, and so was that between two nitrides or other such compounds on Si or Ge. On Ge, counting a later comparison, six of the seven contacts that were calculated under 0.35 eV measure 0.49 to 0.60. The ordered alloys, InAs, GaSb, AlSb, AlP, BP, BAs, BeTe, CdSe, the polar faces of CdS, compound contacts on any of these but Si and Ge, hole barriers, interface energies and the effect of changing the face are unchecked.", "properties": {"electron barrier": {"bar": "missed, with an error in a change of 0.42 eV, against a bar of 0.40 and 1.50 for predicting no change, once two partly finished cases are counted", "least_change_taken_as_resolved": "0.45 eV"}}, "failed": {"a barrier's change between two contacts on one III–V crystal": "an error in a change of 0.22 eV, against a bar of 0.40 and 0.17 for predicting no change", "a barrier's change between two nitrides or other such compounds on Si or Ge": "an error in a change of 0.36 eV, against a bar of 0.40 and 0.26 for predicting no change"}}, "notes": ["with one cell, the barrier is that of the arrangement found, and another search could give a different one", "arsenic's chemical potential is against its layers as r²SCAN relaxed them, which lie much further apart than in grey arsenic", "every interface is clean and at 0 K; the search lets the outer 3 to 4 Å of each crystal mix, which for a reactive metal can take up most or all of the contact, as that may be only 11 Å thick", "the search is short and can miss the lowest arrangement, and the barriers have no image lowering or band bending", "the k-mesh is shifted to leave out the zone's centre, so states at a band's very edge aren't sampled; a negative barrier means that the Fermi level lies in the band, and its size is rough", "VASP supplied the band edges' small steps from the k-mesh to the true extrema, and the spin–orbit shift", "InAlAs₂ is an ordered crystal, which stands for the alloy with equal parts"], "electron_barrier_eV": 0.48, "hole_barrier_eV": 0.88, "hse06_band_gap_eV": 1.36, "interface_energy_J_per_m2": 1.05, "interface_energy_with_no_reservoir_J_per_m2": 1.37, "values_are": "means over the cells", "cells_without_a_result": 0, "barrier_standard_error_eV": 0.14, "barrier_standard_error_is": "from the 0.14 eV by which such a contact's cells usually scatter", "chemical_potentials_against_the_elements_eV": {"In": -0.66, "Al": -0.66, "As": -0.33, "Nb": -0.49, "Ge": -0.25}, "cells": [{"contact_face": "(10-10)", "contact_strains_percent": [0.3, -3.4], "area_angstrom2": 98.1, "formula": "Al27As53Ge59In24Nb33", "electron_barrier_eV": 0.48, "hole_barrier_eV": 0.88, "interface_energy_J_per_m2": 1.05, "k_mesh": [4, 2, 1], "largest_force_eV_per_angstrom": 0.061, "relaxation_settled": true, "thickest_mixed_layer_angstrom": 0.6, "contact_atoms": 92, "contact_atoms_over_3.6_angstrom_from_the_semiconductors": 59, "structure_from_the_learned_potential": {"lattice_angstrom": [[8.311, 0.0, 0.0], [0.0, 11.803, 0.0], [0.069, 0.004, 42.136]], "species": ["Nb", "Nb", "Nb", "Ge", "Ge", "Ge", "Ge", "Ge", "Ge", "Ge", "Ge", "Ge", "Nb", "Nb", "Nb", "Nb", "Nb", "Nb", "Ge", "Ge", "As", "As", "As", "Al", "Al", "As", "Al", "As", "Al", "As", "As", "In", "As", "In", "As", "In", "In", "Al", "Al", "As", "Al", "Al", "As", "As", "As", "As", "As", "As", "As", "In", "In", "In", "In", "Al", "As", "Al", "As", "Al", "As", "Al", "As", "As", "As", "As", "As", "In", "In", "In", "In", "Al", "As", "Al", "As", "Al", "As", "Al", "As", "As", "As", "As", "As", "In", "In", "In", "In", "Al", "As", "Al", "As", "Al", "As", "Al", "As", "As", "As", "As", "As", "In", "In", "In", "In", "Al", "Al", "As", "As", "Al", "Al", "As", "As", "As", "As", "In", "In", "As", "In", "In", "As", "Al", "Ge", "As", "As", "Al", "Al", "As", "As", "Ge", "Ge", "Nb", "Nb", "Nb", "Nb", "Nb", "Nb", "Ge", "Ge", "Ge", "Ge", "Ge", "Ge", "Ge", "Ge", "Ge", "Nb", "Nb", "Nb", "Ge", "Ge", "Ge", "Ge", "Ge", "Ge", "Ge", "Ge", "Ge", "Nb", "Nb", "Nb", "Nb", "Nb", "Nb", "Ge", "Ge", "Ge", "Ge", "Ge", "Ge", "Ge", "Ge", "Ge", "Nb", "Nb", "Nb", "Ge", "Ge", "Ge", "Ge", "Ge", "Ge", "Ge", "Ge", "Ge", "Nb", "Nb", "Nb", "Nb", "Nb", "Nb", "Ge", "Ge", "Ge", "Ge", "Ge", "Ge", "Ge", "Ge", "Ge"], "cartesian_positions_angstrom": [[3.84, 2.742, -15.828], [1.083, 6.691, -15.833], [6.637, 10.628, -15.768], [2.225, 8.996, -15.115], [5.482, 8.269, -15.114], [8.26, 4.434, -15.019], [5.013, 4.989, -14.964], [2.718, 0.491, -14.911], [7.723, 1.079, -14.783], [2.512, 4.708, -14.592], [8.008, 8.652, -14.454], [5.136, 0.856, -14.197], [1.307, 2.527, -13.664], [4.136, 10.138, -13.647], [6.82, 6.368, -13.663], [3.592, 7.057, -13.64], [0.919, 10.903, -13.603], [6.487, 3.146, -13.588], [6.667, 10.415, -12.928], [1.019, 6.835, -12.924], [2.467, 4.691, -12.158], [2.178, 9.053, -12.088], [5.582, 7.998, -11.998], [8.125, 4.592, -11.873], [5.014, 5.065, -11.835], [1.924, 1.127, -11.572], [4.187, 11.781, -11.453], [6.107, 1.638, -11.401], [8.018, 11.889, -11.168], [4.299, 4.559, -9.394], [0.061, 4.488, -9.372], [6.016, 8.82, -9.412], [4.123, 10.608, -9.259], [2.035, 9.057, -9.391], [8.12, 10.418, -9.23], [2.165, 2.9, -9.399], [6.308, 2.925, -9.134], [0.037, 5.903, -7.321], [4.168, 5.891, -7.305], [2.098, 7.29, -7.397], [8.297, 11.788, -7.22], [4.126, 11.836, -7.188], [6.238, 7.227, -7.334], [2.06, 1.348, -7.276], [6.228, 1.284, -7.164], [8.311, 10.455, -5.194], [8.311, 4.554, -5.194], [4.156, 10.455, -5.194], [4.156, 4.554, -5.194], [6.233, 8.852, -5.194], [6.233, 2.951, -5.194], [2.078, 8.852, -5.194], [2.078, 2.951, -5.194], [8.311, 0.0, -3.117], [6.233, 7.249, -3.117], [8.311, 5.901, -3.117], [6.233, 1.348, -3.117], [4.156, 0.0, -3.117], [2.078, 7.249, -3.117], [4.156, 5.901, -3.117], [2.078, 1.348, -3.117], [8.311, 10.455, -1.039], [8.311, 4.554, -1.039], [4.156, 10.455, -1.039], [4.156, 4.554, -1.039], [6.233, 8.852, -1.039], [6.233, 2.951, -1.039], [2.078, 8.852, -1.039], [2.078, 2.951, -1.039], [8.311, 0.0, 1.039], [6.233, 7.249, 1.039], [8.311, 5.901, 1.039], [6.233, 1.348, 1.039], [4.156, 0.0, 1.039], [2.078, 7.249, 1.039], [4.156, 5.901, 1.039], [2.078, 1.348, 1.039], [8.311, 10.455, 3.117], [8.311, 4.554, 3.117], [4.156, 10.455, 3.117], [4.156, 4.554, 3.117], [6.233, 8.852, 3.117], [6.233, 2.951, 3.117], [2.078, 8.852, 3.117], [2.078, 2.951, 3.117], [8.311, 0.0, 5.194], [6.233, 7.249, 5.194], [8.311, 5.901, 5.194], [6.233, 1.348, 5.194], [4.156, 0.0, 5.194], [2.078, 7.249, 5.194], [4.156, 5.901, 5.194], [2.078, 1.348, 5.194], [4.168, 4.481, 7.218], [0.001, 4.493, 7.228], [4.163, 10.518, 7.308], [8.28, 10.486, 7.31], [2.076, 8.937, 7.207], [6.205, 8.881, 7.254], [2.081, 2.894, 7.313], [6.244, 2.881, 7.32], [8.3, 5.976, 9.167], [4.117, 5.874, 9.219], [2.084, 7.246, 9.186], [6.2, 7.235, 9.295], [4.195, 11.794, 9.454], [8.302, 11.737, 9.469], [2.061, 1.272, 9.44], [6.262, 1.36, 9.514], [3.958, 4.505, 11.249], [8.276, 4.753, 11.257], [2.148, 8.78, 11.266], [1.85, 2.952, 11.427], [4.23, 10.364, 11.464], [6.191, 3.18, 11.437], [6.283, 8.744, 11.45], [0.095, 10.376, 11.555], [3.833, 5.785, 13.313], [0.061, 5.848, 13.482], [2.011, 7.43, 13.495], [6.105, 6.966, 13.527], [0.876, 10.899, 13.966], [4.077, 10.544, 13.976], [1.327, 2.236, 13.978], [6.47, 2.93, 14.071], [6.652, 10.718, 14.782], [3.958, 2.721, 14.892], [5.146, 4.986, 15.546], [8.289, 4.187, 15.559], [2.378, 9.064, 15.574], [7.838, 1.165, 15.613], [5.539, 8.442, 15.59], [2.712, 0.524, 15.637], [8.143, 8.661, 15.95], [2.492, 4.861, 15.983], [5.297, 0.742, 16.222], [7.042, 6.4, 16.732], [3.65, 6.993, 16.749], [0.895, 10.904, 16.933], [4.156, 10.362, 16.986], [1.396, 2.476, 17.041], [6.452, 3.045, 17.066], [6.696, 10.633, 17.73], [1.167, 6.695, 17.719], [3.923, 2.761, 17.751], [2.314, 9.0, 18.38], [5.083, 5.129, 18.313], [7.852, 1.129, 18.422], [5.565, 8.276, 18.343], [0.002, 4.398, 18.386], [2.757, 0.437, 18.412], [5.306, 0.791, 19.087], [8.078, 8.65, 19.018], [2.566, 4.742, 19.01], [4.14, 10.286, 19.878], [6.905, 6.349, 19.87], [1.372, 2.427, 19.891], [0.934, 10.96, 19.896], [3.721, 7.044, 19.862], [6.482, 3.101, 19.887], [6.696, 10.62, 20.605], [1.156, 6.69, 20.571], [3.925, 2.766, 20.602], [2.761, 0.485, 21.328], [5.542, 8.358, 21.299], [8.309, 4.422, 21.312], [2.313, 8.963, 21.31], [5.083, 5.026, 21.306], [7.859, 1.094, 21.336], [5.305, 0.79, 22.036], [8.082, 8.663, 22.022], [2.538, 4.727, 22.018], [0.918, 10.971, 22.738], [3.687, 7.044, 22.702], [6.453, 3.098, 22.732], [4.168, 10.282, 22.736], [6.932, 6.346, 22.709], [1.399, 2.412, 22.736], [3.943, 2.742, 23.451], [6.693, 10.63, 23.447], [1.152, 6.7, 23.42], [2.755, 0.454, 24.2], [5.522, 8.321, 24.179], [8.287, 4.39, 24.177], [7.865, 1.126, 24.185], [2.327, 9.0, 24.184], [5.098, 5.062, 24.176], [5.327, 0.787, 25.042], [8.077, 8.68, 24.95], [2.533, 4.697, 24.86], [1.329, 2.41, 25.683], [4.146, 10.335, 25.671], [6.896, 6.37, 25.643], [0.94, 10.982, 25.695], [3.711, 6.979, 25.631], [6.499, 3.061, 25.692]]}, "structure_relaxed_in_r2scan": {"lattice_angstrom": [[8.311, 0.0, 0.0], [0.0, 11.803, 0.0], [0.07, 0.023, 42.157]], "species": ["Nb", "Nb", "Nb", "Ge", "Ge", "Ge", "Ge", "Ge", "Ge", "Ge", "Ge", "Ge", "Nb", "Nb", "Nb", "Nb", "Nb", "Nb", "Ge", "Ge", "As", "As", "As", "Al", "Al", "As", "Al", "As", "Al", "As", "As", "In", "As", "In", "As", "In", "In", "Al", "Al", "As", "Al", "Al", "As", "As", "As", "As", "As", "As", "As", "In", "In", "In", "In", "Al", "As", "Al", "As", "Al", "As", "Al", "As", "As", "As", "As", "As", "In", "In", "In", "In", "Al", "As", "Al", "As", "Al", "As", "Al", "As", "As", "As", "As", "As", "In", "In", "In", "In", "Al", "As", "Al", "As", "Al", "As", "Al", "As", "As", "As", "As", "As", "In", "In", "In", "In", "Al", "Al", "As", "As", "Al", "Al", "As", "As", "As", "As", "In", "In", "As", "In", "In", "As", "Al", "Ge", "As", "As", "Al", "Al", "As", "As", "Ge", "Ge", "Nb", "Nb", "Nb", "Nb", "Nb", "Nb", "Ge", "Ge", "Ge", "Ge", "Ge", "Ge", "Ge", "Ge", "Ge", "Nb", "Nb", "Nb", "Ge", "Ge", "Ge", "Ge", "Ge", "Ge", "Ge", "Ge", "Ge", "Nb", "Nb", "Nb", "Nb", "Nb", "Nb", "Ge", "Ge", "Ge", "Ge", "Ge", "Ge", "Ge", "Ge", "Ge", "Nb", "Nb", "Nb", "Ge", "Ge", "Ge", "Ge", "Ge", "Ge", "Ge", "Ge", "Ge", "Nb", "Nb", "Nb", "Nb", "Nb", "Nb", "Ge", "Ge", "Ge", "Ge", "Ge", "Ge", "Ge", "Ge", "Ge"], "cartesian_positions_angstrom": [[3.838, 2.71, -15.867], [1.102, 6.681, -15.831], [6.634, 10.628, -15.803], [2.211, 8.986, -15.115], [5.491, 8.261, -15.109], [8.293, 4.412, -15.073], [5.004, 4.966, -14.994], [2.746, 0.468, -14.914], [7.742, 1.076, -14.863], [2.517, 4.669, -14.621], [7.991, 8.642, -14.432], [5.182, 0.856, -14.295], [1.27, 2.498, -13.683], [4.124, 10.125, -13.66], [6.809, 6.285, -13.668], [3.612, 7.041, -13.668], [0.925, 10.921, -13.622], [6.574, 3.168, -13.604], [6.661, 10.475, -12.978], [1.011, 6.825, -12.951], [2.511, 4.685, -12.194], [2.156, 9.025, -12.115], [5.531, 7.84, -11.955], [8.194, 4.581, -11.848], [4.978, 5.189, -11.724], [1.897, 1.142, -11.539], [4.175, 11.798, -11.466], [6.075, 1.675, -11.389], [7.977, 11.903, -11.168], [4.268, 4.547, -9.34], [0.078, 4.516, -9.361], [6.004, 8.809, -9.445], [4.112, 10.598, -9.28], [2.024, 9.041, -9.427], [8.105, 10.403, -9.242], [2.149, 2.887, -9.39], [6.32, 2.955, -9.13], [0.034, 5.92, -7.314], [4.162, 5.911, -7.288], [2.092, 7.309, -7.39], [8.285, 11.779, -7.234], [4.128, 11.831, -7.208], [6.236, 7.246, -7.333], [2.051, 1.34, -7.269], [6.228, 1.297, -7.169], [8.311, 10.455, -5.194], [8.311, 4.554, -5.194], [4.156, 10.455, -5.194], [4.156, 4.554, -5.194], [6.233, 8.852, -5.194], [6.233, 2.951, -5.194], [2.078, 8.852, -5.194], [2.078, 2.951, -5.194], [8.311, 0.0, -3.117], [6.233, 7.249, -3.117], [8.311, 5.901, -3.117], [6.233, 1.348, -3.117], [4.156, 0.0, -3.117], [2.078, 7.249, -3.117], [4.156, 5.901, -3.117], [2.078, 1.348, -3.117], [8.311, 10.455, -1.039], [8.311, 4.554, -1.039], [4.156, 10.455, -1.039], [4.156, 4.554, -1.039], [6.233, 8.852, -1.039], [6.233, 2.951, -1.039], [2.078, 8.852, -1.039], [2.078, 2.951, -1.039], [8.311, 0.0, 1.039], [6.233, 7.249, 1.039], [8.311, 5.901, 1.039], [6.233, 1.348, 1.039], [4.156, 0.0, 1.039], [2.078, 7.249, 1.039], [4.156, 5.901, 1.039], [2.078, 1.348, 1.039], [8.311, 10.455, 3.117], [8.311, 4.554, 3.117], [4.156, 10.455, 3.117], [4.156, 4.554, 3.117], [6.233, 8.852, 3.117], [6.233, 2.951, 3.117], [2.078, 8.852, 3.117], [2.078, 2.951, 3.117], [8.311, 0.0, 5.194], [6.233, 7.249, 5.194], [8.311, 5.901, 5.194], [6.233, 1.348, 5.194], [4.156, 0.0, 5.194], [2.078, 7.249, 5.194], [4.156, 5.901, 5.194], [2.078, 1.348, 5.194], [4.166, 4.482, 7.216], [0.0, 4.496, 7.224], [4.161, 10.52, 7.31], [8.28, 10.485, 7.305], [2.078, 8.934, 7.214], [6.204, 8.882, 7.258], [2.078, 2.896, 7.319], [6.245, 2.882, 7.329], [8.304, 5.978, 9.177], [4.114, 5.877, 9.225], [2.086, 7.259, 9.197], [6.195, 7.236, 9.293], [4.196, 11.798, 9.464], [8.303, 11.738, 9.469], [2.063, 1.277, 9.433], [6.263, 1.363, 9.508], [3.96, 4.498, 11.24], [8.27, 4.724, 11.245], [2.142, 8.798, 11.281], [1.862, 2.935, 11.438], [4.218, 10.399, 11.494], [6.183, 3.157, 11.458], [6.249, 8.748, 11.439], [0.062, 10.373, 11.555], [3.81, 5.759, 13.319], [0.019, 5.84, 13.466], [1.988, 7.418, 13.495], [6.062, 6.996, 13.529], [0.788, 10.895, 13.956], [4.174, 10.53, 14.006], [1.362, 2.327, 13.993], [6.437, 2.856, 14.072], [6.672, 10.698, 14.833], [3.946, 2.706, 14.863], [5.166, 4.957, 15.58], [8.244, 4.181, 15.545], [2.431, 9.092, 15.567], [7.874, 1.171, 15.615], [5.524, 8.452, 15.633], [2.687, 0.493, 15.633], [8.165, 8.653, 16.077], [2.471, 4.834, 16.097], [5.297, 0.722, 16.187], [7.039, 6.396, 16.763], [3.671, 6.984, 16.772], [0.908, 10.904, 16.942], [4.159, 10.382, 17.015], [1.384, 2.486, 17.036], [6.46, 3.012, 17.057], [6.699, 10.607, 17.713], [1.191, 6.706, 17.732], [3.919, 2.777, 17.69], [2.33, 9.015, 18.377], [5.096, 5.129, 18.322], [7.866, 1.113, 18.41], [5.556, 8.26, 18.34], [-0.006, 4.402, 18.382], [2.761, 0.445, 18.396], [5.315, 0.792, 19.091], [8.095, 8.661, 19.044], [2.55, 4.725, 19.024], [4.156, 10.294, 19.882], [6.922, 6.355, 19.853], [1.383, 2.414, 19.881], [0.948, 10.964, 19.894], [3.7, 7.031, 19.858], [6.478, 3.096, 19.867], [6.708, 10.618, 20.603], [1.157, 6.696, 20.59], [3.932, 2.764, 20.587], [2.762, 0.488, 21.34], [5.537, 8.347, 21.305], [8.304, 4.415, 21.32], [2.325, 8.974, 21.321], [5.098, 5.031, 21.305], [7.872, 1.097, 21.338], [5.319, 0.789, 22.027], [8.086, 8.66, 22.022], [2.545, 4.727, 22.006], [0.923, 10.973, 22.745], [3.694, 7.042, 22.715], [6.461, 3.104, 22.736], [4.175, 10.283, 22.745], [6.939, 6.343, 22.718], [1.403, 2.412, 22.734], [3.942, 2.746, 23.432], [6.698, 10.629, 23.446], [1.158, 6.7, 23.435], [2.765, 0.469, 24.211], [5.537, 8.327, 24.199], [8.298, 4.387, 24.18], [7.873, 1.125, 24.187], [2.327, 8.998, 24.199], [5.105, 5.05, 24.18], [5.335, 0.79, 25.004], [8.087, 8.68, 24.952], [2.543, 4.71, 24.861], [1.33, 2.404, 25.693], [4.138, 10.327, 25.697], [6.904, 6.359, 25.669], [0.951, 10.994, 25.719], [3.728, 6.997, 25.648], [6.519, 3.06, 25.709]]}}], "notes_on_the_results": {"notes": ["the search could add or remove atoms at the chemical potentials given, as if from a reservoir, and the interface energy includes what that gained; had the two crystals been their only source, with pure elements left over, the same cells would give 1.37 J/m², or less if those elements reacted in turn"]}, "run_times": ["structure search with the learned potential PET-MAD, 3 runs (134 to 211 atoms): 894 to 1,440 s each on 16 vCPUs (AMD EPYC).", "r²SCAN relaxation in our DFT code (196 atoms): 311 s on 60 vCPUs (Intel Xeon).", "r²SCAN single point in our DFT code (196 atoms): 384 s on 60 vCPUs (AMD EPYC)."]}